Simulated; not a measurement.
{"formula": "VMnAs", "space_group": "P4/nmm", "property": "magnetic moments under pressure", "method": {"name": "r²SCAN, from cells of slightly less and more volume with the shape and atoms relaxed, at 0 K", "program": "dft", "known_error": "In our tests of r²SCAN on three strongly magnetic metals, the net moment's fall with pressure was within 12% of the measured one in two of them, but three times too small in YFe₂, and in 29 crystals whose d ln m/d ln V was 1 or more, another meta-GGA found no magnetic order in half, and typically differed by a factor of two in the rest."}, "notes": ["r²SCAN can give V, Cr or Mn moments that are too large, or that the real metal lacks, and may then make it far too soft. In one test, on ten metals in which a third or more of the atoms were of those elements and had at least 1 μB, three bulk moduli were 24 to 43% below the measured ones, and the rest within 18%.", "The remaining notes are on the crystal's structure and ground state.", "r²SCAN can give a metal moments that are too large, or that the real one lacks, and can choose the wrong order.", "r²SCAN's large moments on Mn made several metals' volumes over 5% too large in our tests."], "caution": "The crystal's structure or ground state is in some doubt; see the notes after the results.", "structure": {"origin_choice": 2, "cell": {"a": 3.723, "c": 6.461}, "sites": [["V", "2a", 0.75, 0.25, 0], ["Mn", "2c", 0.25, 0.25, 0.3411], ["As", "2c", 0.25, 0.25, 0.7308]], "relaxed_in": "r²SCAN", "starting_structure": "a measured one from the Crystallography Open Database"}, "values": {"log_moment_slope_with_log_volume": 0.65, "hydrostatic_bulk_modulus_GPa": 113}, "ground_state": {"method": "r²SCAN", "program": "dft", "energy_above_hull_meV_per_atom": 0, "magnetic_order": "antiferromagnetic"}, "notes_on_the_results": {"notes": ["With 2% less and more volume (steps of 0.02 in ln V), and the shape and atoms relaxed, in the same magnetic order, the pressure changes by +2.35 and −2.18 GPa, which is a bulk modulus of 113 GPa. Each 1% of volume changes a by 0.38% and c by 0.24%.", "The integral of the spin density's size, which is 1.47 μB per atom, changes by −1.34% when squeezed and by +1.26% when stretched, so d ln m/d ln V is 0.65.", "The remaining notes are on the crystal's structure and ground state.", "Learned potentials relaxed some other structures of this formula and put them higher, and DFT didn't calculate them, so one may still be lower."]}, "run_times": {"this_property": ["r²SCAN relaxation in a fixed cell, 5 runs (6 atoms, 968 k-points, spin-polarised): from 10 s (1 step) to 23 s (4 steps) on 16 vCPUs (AMD EPYC), summing to 80 s."]}}